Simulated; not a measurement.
{"formula": "Sc8Fe2In", "space_group": "Imm2", "property": "Bader charges", "method": {"name": "r²SCAN, with Bader's analysis of the density", "program": "our DFT code", "known_error": "In our tests on over 100 crystals, our DFT code's and VASP's mean charges of an element differed by 0.01 e in the median, and by about 0.3 e at most, in perchlorates, where our DFT code's match a calculation with all the electrons."}, "notes": ["Sites are numbered by element in the order of the structure's list, and are given only where an element's atoms differ by 0.05 e or more.", "A Bader charge is not an oxidation state: in a salt it's usually smaller, and in an alloy it also counts how the atoms share the space.", "Our own script averages the atoms' charges, and gives any maximum of the density on a bond between two like atoms of a non-metal or metalloid to those atoms.", "Electrons between the atoms, as in an electride, count as an atom's unless the density has a maximum there.", "The remaining notes are on the crystal's structure and ground state.", "r²SCAN puts the magnetic metals Cr, Fe and Co too low in energy beside many of their compounds, so one that has been made can seem unstable, most of all where that element is among its competing phases.", "r²SCAN can give a metal moments that are too large, or that the real one lacks, and can choose the wrong order."], "caution": "The crystal's structure or ground state is in some doubt; see the notes after the results.", "structure": {"cell": {"a": 4.903, "b": 14.682, "c": 6.481}, "sites": [["Sc", "2a", 0, 0, 0], ["Sc", "2b", 0, 0.5, 0.2392], ["Sc", "4d", 0, 0.1716, 0.6587], ["Sc", "4d", 0, 0.208, 0.1208], ["Sc", "4d", 0, 0.3863, 0.8001], ["Fe", "4d", 0, 0.3348, 0.4236], ["In", "2a", 0, 0, 0.4418]], "relaxed_in": "r²SCAN", "starting_structure": "a calculated one from the Alexandria database"}, "values": {"mean_charges_e": {"Sc": 1.16, "Fe": -3.31, "In": -2.66}, "charges_of_unlike_sites_e": {"Sc1": 1.15, "Sc2": 1.19, "Sc3": 1.23, "Sc4": 1.08, "Sc5": 1.16}, "mean_basin_volumes_Å3": {"Sc": 14.6, "Fe": 37.8, "In": 40.8}}, "ground_state": {"method": "r²SCAN", "program": "our DFT code", "energy_above_hull_meV_per_atom": 109, "magnetic_order": "antiferromagnetic"}, "notes_on_the_results": {"notes": ["The remaining notes are on the crystal's structure and ground state.", "In its magnetic order, a distortion shifts atoms by up to 0.08 Å, which is averaged out in the structure that is given."]}, "run_times": {"this_property": ["Our DFT code, r²SCAN single point with Bader charges (22 atoms, 192 k-points, spin-polarised): 2.9 min on 16 vCPUs (AMD EPYC)."]}}